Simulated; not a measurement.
{"formula": "Ag2BeSnS4", "space_group": "I-4", "property": "point defect", "of": {"defect": "F on S's site"}, "method": {"name": "HSE06 supercell at one k-point, with the atoms held where r²SCAN left them after a search in PBEsol, and corrected for its size", "program": "VASP 6.6.1, with our DFT code for the band gap and the permittivities, and pydefect 0.10.1 for the correction"}, "notes": ["Charges from +1 to −1 were calculated, in a supercell of 48 atoms whose images lie 10.4 Å apart. There, at one mean-value k-point, away from Γ, VASP relaxed eleven defect structures with PBEsol, and then, with r²SCAN, the best at each charge that the defect held. A relaxation stops, often at its first step in the second functional, once it is predicted to gain under 4 meV more in the first or 8 meV in the second, and that gain is counted. One that runs out of steps may have up to 50 meV left. The size correction (after Kumagai and Oba) uses a static permittivity of 9.5 to 9.7 by axis.", "VASP then ran HSE06 on four of the defect's structures and on the perfect cell, with the atoms held. Those are the states that were stable in r²SCAN or might become so, and the hybrid hasn't tested any other charge. The valence-band top is the perfect cell's highest level, moved by r²SCAN's step from its k-point to the true top, and the gap of 2.1 eV is HSE06's by our DFT code. These values leave out spin–orbit coupling, which hardly changes the ground state's gap.", "Only the nearest neighbours are listed, so longer bonds may be left out.", "The remaining notes are on the crystal's structure and ground state.", "r²SCAN puts Cu's and Ag's filled d levels too high, so such a compound's gap is typically 0.6 to 1.1 eV too narrow, and can close."], "caution": "Some of these results are doubtful; see the notes after them.", "structure": {"cell": {"a": 5.734, "c": 10.32}, "sites": [["Ag", "2a", 0, 0, 0], ["Ag", "2c", 0, 0.5, 0.25], ["Be", "2b", 0, 0, 0.5], ["Sn", "2d", 0, 0.5, 0.75], ["S", "8g", 0.2079, 0.2273, 0.6133]], "relaxed_in": "r²SCAN", "starting_structure": "a calculated one from the Alexandria database"}, "values": {"host_band_gap_eV": 2.08, "stable_charges": [1, 0, -1], "transition_levels": [{"charges": "+1/0", "above_valence_band_eV": 1.08, "below_conduction_band_eV": 1.0}, {"charges": "0/-1", "above_valence_band_eV": 1.13, "below_conduction_band_eV": 0.95}]}, "ground_state": {"method": "r²SCAN", "program": "our DFT code", "energy_above_hull_meV_per_atom": 2, "magnetic_order": "none"}, "notes_on_the_results": {"notes": ["As the Fermi level rises through the gap, the defect's charge goes from +1 to 0, then −1. (+1/0) lies 1.08 eV above the valence-band top and 1.00 eV below the conduction-band bottom. (0/−1) lies 1.13 eV above the valence-band top and 0.95 eV below the conduction-band bottom.", "Counting from the valence-band top, the study from r²SCAN's energies, in the same gap, has (+1/0) at 0.98 eV; (0/−1) at 1.04 eV.", "At a charge of +1, it has 1 Be at 1.59 Å and 1 Sn at 2.22 Å, where S had 1 Be at 2.12 Å, 1 Sn at 2.42 Å and 2 Ag at 2.56 Å (of which 2 Ag are now 3.67 to 3.71 Å away), and lies 0.7 Å off the site. At a charge of 0, with one unpaired electron and 55% of the atoms' spin on one Sn and one S, it has 1 Be at 1.48 Å and 1 Sn at 2.62 Å, where S had 1 Be at 2.12 Å, 1 Sn at 2.42 Å and 2 Ag at 2.56 Å (of which 2 Ag are now 3.12 to 3.36 Å away), and lies 0.6 Å off the site. At a charge of −1, it has 1 Be at 1.47 Å and 1 Ag at 2.67 Å, where S had 1 Be at 2.12 Å, 1 Sn at 2.42 Å and 2 Ag at 2.56 Å (of which 1 Ag is now 2.98 Å away and 1 Sn is now 2.87 Å away), and lies 1.0 Å off the site.", "The charge 0 is stable by only 0.02 eV, which is within this method's error, so it may not be stable at all."], "on_the_method": {"known_error": "Twenty donors' levels were 0.13 eV from measured ones on average, but the eight deeper than 0.1 eV were 0.3 off and the worst 1.2."}}, "run_times": {"this_property": ["Our DFT code, r²SCAN single point (8 atoms, 4×4×4 k-mesh): 7 s on 4 vCPUs (AMD EPYC).", "Our DFT code, HSE06 single point with band energies (8 atoms, 5×5×5 k-mesh, bands at 3 k-points): 65 s on 16 vCPUs (AMD EPYC).", "Our DFT code, r²SCAN single point with band energies (8 atoms, 5×5×5 k-mesh, bands at 4 k-points): 8 s on 4 vCPUs (AMD EPYC).", "Our DFT code, r²SCAN DFPT Γ-point phonons, permittivity and Born charges with their ground state (8 atoms, 128 k-points, further k-points of its own for the field's response): 47 s on 16 vCPUs (AMD EPYC).", "pydefect, finite-size charge corrections, 15 runs: 2 to 3 s each on 4 vCPUs (AMD EPYC), summing to 37 s.", "Its runs, timed or not, include those on the perfect crystal, and the semilocal search for the defect's structures."]}}